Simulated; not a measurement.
{"formula": "BaMg2RuGa", "space_group": "P4/mmm", "property": "relaxed structure and formation energy", "method": {"name": "r²SCAN", "program": "dft", "known_error": "On alloys and other crystals with few anions or none in our tests, it missed measured formation enthalpies by 0.05 eV per atom and volumes by 1.5% on average. Its competing phases and elements may have used any of our builds. Put on one zero, their energies agreed within 0.13 meV per atom in nine of ten, but about one magnetic run in fifty ended in another state."}, "notes": ["A learned potential took the relaxation's first steps, and DFT finished it. No distortion of lower symmetry was looked for, except any that an order of spins or orbitals brings, so the crystal may be unstable against one.", "The hull is built from a list of measured and predicted phases of these elements, in the same method. Most of those were relaxed by a learned potential and then loosely by DFT, which in a few left the potential's cell as it was.", "In our tests the cohesive energies of 22 transition metals missed by 0.4 eV per atom on average, and a compound carries its elements' errors in proportion.", "The states at the Fermi level are averaged over about 0.1 eV.", "Our list of phases has no other structure of this formula, so none was compared."], "structure": {"cell": {"a": 5.081, "c": 4.902}, "sites": [["Ba", "1a", 0, 0, 0], ["Mg", "2e", 0, 0.5, 0.5], ["Ru", "1d", 0.5, 0.5, 0.5], ["Ga", "1c", 0.5, 0.5, 0]], "relaxed_in": "r²SCAN", "before_relaxation": {"source": "a calculated one from the Alexandria database", "space_group": "P4/mmm", "cell": {"a": 5.115, "c": 4.93}, "sites": [["Ba", "1a", 0, 0, 0], ["Mg", "2e", 0, 0.5, 0.5], ["Ru", "1d", 0.5, 0.5, 0.5], ["Ga", "1c", 0.5, 0.5, 0]]}}, "values": {"formation_energy_eV_per_atom": -0.227, "energy_above_hull_meV_per_atom": 53, "cohesive_energy_eV_per_atom": 3.15, "band_gap_eV": 0.0, "states_at_fermi_level_per_eV_per_atom": 0.42, "unenhanced_sommerfeld_coefficient_mJ_per_K2_per_mol_of_atoms": 0.99, "density_g_per_cm3": 4.68, "volume_Å3_per_atom": 25.31, "magnetic_order": "none", "dimensions_of_bonding": 3, "is_polar": false, "nearest_neighbours_Å": {"Ru–Ga": 2.45, "Mg–Ru": 2.54, "Ba–Mg": 3.53}, "neighbours": {"Ba": "8 Mg at 3.53 Å and 4 Ga at 3.59 Å [cuboctahedron]", "Mg": "2 Ru at 2.54 Å (180° apart), 4 Ba at 3.53 Å and 4 Ga at 3.53 Å", "Ru": "2 Ga at 2.45 Å and 4 Mg at 2.54 Å", "Ga": "2 Ru at 2.45 Å (180° apart), 8 Mg at 3.53 Å and 4 Ba at 3.59 Å"}, "shortest_distances_of_other_pairs_Å": {"Mg–Mg": 3.59}, "lowest_mixture_of_other_formulas": [{"formula": "Mg3Ru2", "space_group": "P4_132", "share_of_atoms": 0.474, "formation_energy_eV_per_atom": -0.138, "structure_is_from": "the Materials Project"}, {"formula": "BaMgGa", "space_group": "P4/nmm", "share_of_atoms": 0.316, "formation_energy_eV_per_atom": -0.372, "structure_is_from": "OQMD"}, {"formula": "Ba8Ga7", "space_group": "P2_13", "share_of_atoms": 0.158, "formation_energy_eV_per_atom": -0.468, "structure_is_from": "the Materials Project"}, {"formula": "BaMgRuGa2", "space_group": "P4/mmm", "share_of_atoms": 0.053, "formation_energy_eV_per_atom": -0.43, "structure_is_from": "Alexandria"}], "energy_above_that_mixture_meV_per_atom": 53}, "notes_on_the_results": {"notes": ["The formation energy is relative to bcc Ba, hcp Mg, hcp Ru and α-Ga.", "No moments survive from a start with parallel spins."]}, "run_times": {"relaxation_and_ground_state": ["The learned potential PET-MAD, first guess at the structure, which DFT may not use (5 atoms): 11 s on 4 vCPUs (AMD EPYC).", "r²SCAN single point, 4 runs (5 atoms): from 7 s (250 k-points, light settings) to 11 s (250 k-points, spin-polarised, light settings) on 4 vCPUs (AMD EPYC), summing to 37 s.", "r²SCAN relaxation, 2 runs (5 atoms, 4 steps): 9 s (288 k-points) and 19 s (686 k-points) on 4 vCPUs (AMD EPYC).", "r²SCAN single point with band energies (5 atoms, 360 k-points, bands at 165 k-points): 12 s on 4 vCPUs (AMD EPYC).", "Together these used 5.9 vCPU-minutes."]}}